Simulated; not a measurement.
{"what": "The passage of one Ni atom through graphene with no defect, at 6% biaxial tension.", "series": ["Metals through graphene with no defect, at 6% biaxial tension (the metal changes)", "Ni through graphene with no defect, under biaxial tension (the strain changes)"], "method": "Plane-wave PAW DFT in our DFT code, with a smooth cutoff about 480 eV, Gaussian smearing of 0.05 eV, a dipole correction and a search for lower electronic states at each minimum and top. Structures, and every value that names no other method, are from r²SCAN+rVV10 on a shifted 2×2 k-mesh, at its own lattice constant. The values of HSE06+rVV10, rev-vdW-DF2, RPBE are single points at those structures, and not their own minima or saddles. HSE06's rVV10 has our DFT code's own fitted damping. RPBE has no dispersion. Each value under energies includes the change that r²SCAN+rVV10 gave on a shifted 4×4 k-mesh. The periodic cell is neutral, with one guest, and the sheet free-standing, with no substrate, metal film or field. Energies are static, with no zero-point or thermal terms, and with collinear spin and no spin–orbit coupling.", "search": "The learned potential PET-MAD-S 1.6 proposed the structures: it dropped the atom on up to ten spots of each face (or of one, where they're alike) and put it at 16 random places in the sheet, all within 2.3 Å of the cell's middle, and relaxed 3 ways through, of which 1 had its minima relaxed in DFT. The minima and tops given here were then relaxed in r²SCAN+rVV10, with every atom free and the cell fixed, the tops by a climbing elastic band. The atom was also dropped on any of the usual sites that those lacked in r²SCAN+rVV10 itself. The path is the lowest over all those hops, which may be joined through copies by symmetry. Hops that looked far lower than the highest weren't climbed. No path was tried on which the atom stays behind in place of one of the sheet's, so a lower route may exist.", "lab_check": "The barriers are unchecked, as we found no measured one for a metal's passage through a known opening. Against related measurements, mostly on supported sheets or bulk crystals, r²SCAN+rVV10 missed two of our marks. Taking a top under the free atom's energy plus 0.3 eV as passable, it gave 4 of 5 reported outcomes (3 of them inferred with DFT's help), but not the only one that was blocked, Au at bilayer silica. For K on graphene it gave a binding 46% (0.46 eV) stronger, and a height just over 7% lower, than those on graphite, against marks of 25% and 7%. It met our marks on 6 bond lengths in graphene's holes (1.2% off on average; 4 are EXAFS fits of N-doped carbon powders) and on adatoms' sites and magnetism (5 of 6 right, but not Co's site).", "known_errors": "The search can miss a lower path or minimum. A second one, with other random starts and twice the effort, moved 5 of 58 random cases' barriers by over 0.1 eV: one down by 0.4 eV (53%), and four up by 8 to 14%. Another learned potential led DFT to a barrier over 0.1 eV lower in 2 of 27 (by 4 to 5%), and to such a deeper minimum in 1 of 28 (by 7% of its binding). Cells about twice as large moved 10 barriers by 0.05 eV on average (1.5% of their mean, but 45% of the smallest), and their binding energies by up to 7%, though the cases that depend most on the k-mesh weren't among them. In 4 cases VASP, on the same structures, differed by up to 0.02 eV in the barrier (at most 8%) and up to 0.13 eV in the binding energy (29% of that one).", "definitions": "A minimum counts if the guest has pulled none of the sheet's atoms from its place, or else only where no other was found. A landing is the lowest such one that an atom dropped from that side relaxed into, which can lie within the sheet, or at which the proposed paths stopped at over 0.5 Å from the middle on that side, if the way from there has the same top. A barrier is the path's top over that landing, so it leaves out the energy to get away again afterwards. The binding energy is the free atom's and the empty sheet's, less that of the deepest minimum that counts, which needn't lie on the path. A height is over the sheet's middle plane, as that lies about the atom. The solid metal is fcc Ni.", "empty_sheet": {"cell": "C72", "unstrained_lattice_constant_A": 2.455, "faces_are_alike": true, "widest_straight_channel_radius_to_the_nuclei_A": 1.5, "buckling_A": 0.0, "cell_moment_muB": {"r²SCAN+rVV10": 0.0, "HSE06+rVV10": 0.0, "rev-vdW-DF2": 0.0, "RPBE": 0.0}, "work_function_of_the_upper_face_eV": 4.75}, "free_atom_moment_muB": {"r²SCAN+rVV10": 2.0, "HSE06+rVV10": 2.0, "rev-vdW-DF2": 2.0, "RPBE": 2.0}, "energies": {"barrier_from_above_eV": {"r²SCAN+rVV10": 2.86, "HSE06+rVV10": 3.05, "rev-vdW-DF2": 3.13, "RPBE": 3.45}, "binding_energy_eV": {"r²SCAN+rVV10": 1.9, "HSE06+rVV10": 1.23, "rev-vdW-DF2": 2.15, "RPBE": 1.43}, "top_over_the_free_atom_eV": {"r²SCAN+rVV10": 0.96, "HSE06+rVV10": 1.82, "rev-vdW-DF2": 0.98, "RPBE": 2.02}, "deepest_minimum_over_the_solid_metal_eV": {"r²SCAN+rVV10": 2.95}, "top_over_the_solid_metal_eV": {"r²SCAN+rVV10": 5.81}}, "agreement": {"barrier_from_above": "The 4 functionals span 0.59 eV (21% of r²SCAN+rVV10's value), and agree on the sign.", "binding_energy": "The 4 functionals span 0.92 eV (48% of r²SCAN+rVV10's value), and agree on the sign.", "top_over_the_free_atom": "The 4 functionals span 1.06 eV (110% of r²SCAN+rVV10's value), and agree on the sign."}, "rates": {"about": "log₁₀ of the passages a second of an atom at the upper landing, by Arrhenius's law with an assumed, and not calculated, attempt frequency of 10¹³ per second. It leaves out getting away on the far side, and the atom's leaving by easier ways.", "at_100_C": {"r²SCAN+rVV10": -25.6, "HSE06+rVV10": -28.2, "rev-vdW-DF2": -29.3, "RPBE": -33.6, "spread_in_decades": 8.0}, "at_400_C": {"r²SCAN+rVV10": -8.4, "HSE06+rVV10": -9.8, "rev-vdW-DF2": -10.4, "RPBE": -12.8, "spread_in_decades": 4.4}}, "landing_from_above": {"height_A": 1.4, "nearest_neighbours_A": {"C": [2.08, 2.08, 2.08, 2.08, 2.08, 2.08]}, "guest_hirshfeld_moment_muB": 0.0, "guest_bader_charge_e": 0.53, "largest_move_of_a_sheet_atom_A": 0.03, "cell_moment_muB": {"r²SCAN+rVV10": 0.0, "HSE06+rVV10": 0.0, "rev-vdW-DF2": 0.0, "RPBE": 0.0}, "work_function_of_the_upper_face_eV": 4.41}, "top_of_the_path": {"height_A": 0.66, "nearest_neighbours_A": {"C": [1.78, 1.78, 1.83, 1.83, 2.07, 2.07]}, "guest_hirshfeld_moment_muB": 0.0, "guest_bader_charge_e": 0.63, "sheet_bonds_opened": ["C–C from 1.50 to 2.32 Å", "C–C from 1.50 to 2.32 Å"], "largest_move_of_a_sheet_atom_A": 0.55, "cell_moment_muB": {"r²SCAN+rVV10": 0.0, "HSE06+rVV10": 0.0, "rev-vdW-DF2": 0.0, "RPBE": 0.0}, "work_function_of_the_upper_face_eV": 4.6, "energy_of_bending_the_sheet_alone_eV": 5.79}, "path": {"about": "From above to below, in r²SCAN+rVV10, without the finer mesh. Energies count from the landing from above, and the images' include the smearing's entropy.", "steps": [{"minimum_eV": 0.0, "height_A": 1.4, "nearest_neighbours_A": {"C": [2.08, 2.08, 2.08, 2.08, 2.08, 2.08]}}, {"hop": "climbed", "top_eV": 2.86, "images_height_A": [1.4, 1.14, 0.66, 0.17, -0.0], "images_eV": [0.0, 1.72, 2.86, 2.44, 2.28], "images_cell_moment_muB": [0, 0, 0, 0, 0]}, {"minimum_eV": 2.28, "height_A": -0.0, "nearest_neighbours_A": {"C": [1.86, 1.87, 1.87, 1.87, 1.87, 1.87]}}, {"hop": "a copy of another by symmetry", "top_eV": 2.86, "images_height_A": [0.0, -0.17, -0.66, -1.14, -1.4], "images_eV": [2.28, 2.44, 2.86, 1.72, 0.0], "images_cell_moment_muB": [0, 0, 0, 0, 0]}, {"minimum_eV": 0.0, "height_A": -1.4, "nearest_neighbours_A": {"C": [2.08, 2.08, 2.08, 2.08, 2.08, 2.08]}}]}, "structures": {"about": "Cartesian positions in Å, from r²SCAN+rVV10, of the guest and of 24 of the sheet's atoms about its way.", "cell": [[15.612, 0.0, 0.0], [-7.806, 13.521, 0.0], [0.0, 0.0, 14.0]], "empty": ["C 0.00 1.50 0.00", "C 1.30 0.75 0.00", "C -1.30 3.76 0.00", "C 0.00 3.00 0.00", "C 2.60 -3.00 0.00", "C 1.30 -0.75 0.00", "C 2.60 -1.50 0.00", "C 2.60 1.50 0.00", "C 3.90 0.75 0.00", "C 1.30 3.76 0.00", "C 2.60 3.00 0.00", "C 3.90 -0.75 0.00", "C -3.90 0.75 0.00", "C -2.60 -3.00 0.00", "C -1.30 -3.76 0.00", "C -3.90 -0.75 0.00", "C -2.60 -1.50 0.00", "C -2.60 1.50 0.00", "C -1.30 0.75 0.00", "C -2.60 3.00 0.00", "C 0.00 -3.00 0.00", "C 1.30 -3.76 0.00", "C -1.30 -0.75 0.00", "C 0.00 -1.50 0.00"], "landing_from_above": ["Ni 0.00 0.00 1.39", "C 0.00 1.52 -0.02", "C 1.32 0.76 -0.02", "C -1.30 3.77 0.00", "C 0.00 3.03 0.00", "C 2.61 -3.01 0.00", "C 1.32 -0.76 -0.03", "C 2.62 -1.52 0.00", "C 2.62 1.52 0.00", "C 3.91 0.76 0.00", "C 1.30 3.77 0.00", "C 2.61 3.01 0.00", "C 3.91 -0.76 0.00", "C -3.91 0.76 0.00", "C -2.61 -3.01 0.00", "C -1.30 -3.77 0.00", "C -3.91 -0.76 0.00", "C -2.62 -1.52 0.00", "C -2.62 1.52 0.00", "C -1.32 0.76 -0.03", "C -2.61 3.01 0.00", "C 0.00 -3.03 0.00", "C 1.30 -3.77 0.00", "C -1.32 -0.76 -0.03", "C 0.00 -1.52 -0.03"], "top_of_the_path": ["Ni -0.12 -0.21 0.74", "C 0.01 1.72 0.01", "C 1.49 0.87 0.01", "C -1.30 3.85 -0.01", "C 0.04 3.16 0.00", "C 2.59 -3.00 0.05", "C 1.57 -0.55 0.14", "C 2.68 -1.44 0.05", "C 2.72 1.61 0.00", "C 3.98 0.80 -0.01", "C 1.34 3.85 -0.01", "C 2.66 3.09 -0.01", "C 3.98 -0.71 -0.01", "C -3.90 0.74 0.05", "C -2.71 -3.16 -0.03", "C -1.38 -3.93 -0.03", "C -3.97 -0.79 0.03", "C -2.77 -1.68 0.04", "C -2.59 1.60 0.05", "C -1.26 1.08 0.14", "C -2.60 3.09 -0.01", "C -0.07 -3.24 0.04", "C 1.30 -3.83 0.03", "C -1.48 -1.23 0.20", "C -0.32 -1.90 0.20"]}, "run_times": ["relaxation with r²SCAN+rVV10 in our DFT code (2 atoms): 4 s on 8 vCPUs (AMD EPYC).", "starting structures, relaxed by the learned potential PET-MAD-S 1.6 (72 atoms): 51 s on 4 vCPUs (AMD EPYC).", "r²SCAN+rVV10 relaxations in our DFT code, with searches for lower electronic states, 7 runs (72 to 73 atoms): 77 to 272 s each on 16 vCPUs (AMD EPYC).", "a search for resting places and paths, by the learned potential PET-MAD-S 1.6 (73 atoms): 172 s on 8 vCPUs (Intel Xeon).", "r²SCAN+rVV10 climbing elastic band in our DFT code, with a search for lower electronic states at its top (73 atoms): 291 s on 16 vCPUs (AMD EPYC).", "single points in our DFT code, with searches for lower electronic states, by r²SCAN+rVV10, rev-vdW-DF2, RPBE, 4 runs (1 to 73 atoms): 107 to 536 s each on 16 vCPUs (AMD EPYC).", "HSE06+rVV10 single point in our DFT code, started from r²SCAN+rVV10's, with searches for lower electronic states, 4 runs (1 to 73 atoms): 25 to 33 s each on one H200.", "single points in our DFT code, with searches for lower electronic states, by r²SCAN+rVV10 (72 atoms): 141 s on 16 vCPUs (AMD EPYC).", "r²SCAN+rVV10 relaxation of the solid metal in our DFT code (1 atoms): 8 s on 8 vCPUs (AMD EPYC)."]}